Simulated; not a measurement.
{"formula": "TiAgAuZn", "space_group": "F-43m", "property": "relaxed structure and formation energy", "method": {"name": "r²SCAN", "program": "our DFT code", "known_error": "On alloys and other crystals with few anions or none in our tests, it missed measured formation enthalpies by 0.05 eV per atom and volumes by 1.5% on average. Its competing phases and elements may have used any of our builds. Put on one zero, their energies agreed within 0.13 meV per atom in nine of ten, but about one magnetic run in fifty ended in another state."}, "notes": ["A learned potential took the relaxation's first steps, and DFT finished it. No distortion of lower symmetry was looked for, except any that an order of spins or orbitals brings, so the crystal may be unstable against one.", "The values with spin–orbit coupling rest on a further run, with no atom moved. All the others leave it out. In our tests on six compounds, our DFT code and VASP differed by 0.01 eV per atom on average in the coupling's effect on the formation energy.", "The hull is built from a list of measured and predicted phases of these elements, in the same method. Most of those were relaxed by a learned potential and then loosely by DFT, which in a few left the potential's cell as it was.", "In our tests the cohesive energies of 22 transition metals missed by 0.4 eV per atom on average, and a compound carries its elements' errors in proportion.", "The states at the Fermi level are averaged over about 0.1 eV.", "The formation energy is relative to ω-Ti (lower in r²SCAN than its usual form), fcc Ag, fcc Au and hcp Zn.", "Our list of phases has no other structure of this formula, so none was compared."], "structure": {"cell": {"a": 6.359}, "sites": [["Ti", "4a", 0, 0, 0], ["Ag", "4c", 0.25, 0.25, 0.25], ["Au", "4d", 0.75, 0.75, 0.75], ["Zn", "4b", 0.5, 0.5, 0.5]], "relaxed_in": "r²SCAN", "before_relaxation": {"source": "a calculated one from the Alexandria database", "space_group": "F-43m", "cell": {"a": 6.421}, "sites": [["Ti", "4a", 0, 0, 0], ["Ag", "4c", 0.25, 0.25, 0.25], ["Au", "4d", 0.75, 0.75, 0.75], ["Zn", "4b", 0.5, 0.5, 0.5]]}}, "values": {"formation_energy_eV_per_atom": -0.212, "energy_above_hull_meV_per_atom": 88, "cohesive_energy_eV_per_atom": 3.32, "band_gap_eV": 0.0, "states_at_fermi_level_per_eV_per_atom": 0.46, "unenhanced_sommerfeld_coefficient_mJ_per_K2_per_mol_of_atoms": 1.08, "density_g_per_cm3": 10.8, "volume_Å3_per_atom": 16.07, "magnetic_order": "none", "formation_energy_with_spin_orbit_eV_per_atom": -0.232, "band_gap_with_spin_orbit_eV": 0.0, "states_at_fermi_level_with_spin_orbit_per_eV_per_atom": 0.48, "dimensions_of_bonding": 3, "is_polar": false, "nearest_neighbours_Å": {"Ag–Zn": 2.75, "Ti–Ag": 2.75, "Ti–Au": 2.75}, "neighbours": {"Ti": "4 Ag at 2.75 Å, 4 Au at 2.75 Å and 6 Zn at 3.18 Å", "Ag": "4 Ti at 2.75 Å, 4 Zn at 2.75 Å and 6 Au at 3.18 Å", "Au": "4 Ti at 2.75 Å, 4 Zn at 2.75 Å and 6 Ag at 3.18 Å", "Zn": "4 Ag at 2.75 Å, 4 Au at 2.75 Å and 6 Ti at 3.18 Å"}, "lowest_mixture_of_other_formulas": [{"formula": "TiAuZn", "space_group": "P6_3/mmc", "share_of_atoms": 0.75, "formation_energy_eV_per_atom": -0.401, "structure_is_by_analogy": true}, {"formula": "Ag", "share_of_atoms": 0.25}], "energy_above_that_mixture_meV_per_atom": 88}, "notes_on_the_results": {"notes": ["No lower state came from starting with parallel or opposed spins."]}, "run_times": {"relaxation_and_ground_state": ["The learned potential PET-MAD, first guess at the structure, which DFT may not use (4 atoms): 13 s on 4 vCPUs (AMD EPYC).", "Our DFT code, r²SCAN single point, 7 runs: from 5 s (4 atoms, 8×8×8 k-mesh, light settings) to 20 s (8 atoms, 256 k-points, spin-polarised, light settings) on 4 vCPUs (Intel Xeon), summing to 76 s.", "Our DFT code, r²SCAN relaxation, 2 runs (4 atoms): 8 s (8×8×8 k-mesh, 5 steps) and 20 s (15×15×15 k-mesh, 4 steps) on 4 vCPUs (Intel Xeon).", "Our DFT code, r²SCAN single point with band energies (4 atoms, 9×9×9 k-mesh, bands at 132 k-points): 13 s on 4 vCPUs (Intel Xeon).", "Our DFT code, r²SCAN single point with density of states (4 atoms, 13×13×13 k-mesh): 17 s on 4 vCPUs (Intel Xeon).", "Our DFT code, r²SCAN+SOC single point with density of states (4 atoms, 13×13×13 k-mesh): 11 s on 16 vCPUs (AMD EPYC).", "Together these used 13 vCPU-minutes."]}}